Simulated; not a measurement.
{"material": "amorphous Co₆₆B₃₄", "nominal_atomic_percent": {"B": 34.0, "Co": 66.0}, "how_its_cells_were_made": "The learned potential PET-OMat-S 1.0 cooled 4 melts of about 100 atoms (starting temperature 2300 to 2700 K) at 63 to 75 K/ps, with its pressure corrected to DFT's, to 45% of their starting temperature, and then to 300 K in a few ps. VASP, in r²SCAN at one k-point, with collinear spin from a ferromagnetic start, then relaxed each glass's atoms and volume at 0 K. So fast a quench leaves more disorder than a real glass has, and the composition may really crystallise or unmix.", "cell": "Number 1 of 4. One cell's values scatter about the glass's.", "atoms_in_the_cell": {"B": 34, "Co": 66}, "structure": {"method": "A learned potential's quench, relaxed in r²SCAN by VASP.", "cubic_cell_side_angstrom": 9.636, "positions_angstrom": {"B": [[3.24, 6.69, 8.38], [6.19, 5.94, 3.52], [4.26, 4.25, 6.52], [6.19, 9.0, 4.01], [3.27, 7.77, 1.51], [2.93, 2.8, 2.89], [1.22, 3.48, 3.27], [2.02, 1.12, 6.9], [7.32, 1.67, 9.57], [0.47, 3.4, 0.39], [8.72, 2.08, 8.17], [6.96, 2.58, 8.04], [6.45, 4.23, 8.09], [3.37, 9.42, 0.87], [8.74, 9.26, 6.78], [7.62, 5.75, 0.7], [8.04, 5.96, 6.18], [7.84, 0.03, 0.81], [7.73, 3.17, 3.51], [5.89, 8.84, 8.29], [1.75, 0.56, 0.36], [1.03, 0.42, 3.67], [1.58, 6.99, 1.62], [3.11, 7.81, 5.29], [3.99, 2.44, 8.78], [4.28, 5.9, 3.09], [9.06, 6.12, 4.56], [5.78, 7.01, 8.26], [3.88, 3.86, 0.35], [2.16, 8.85, 4.26], [8.08, 2.97, 5.24], [5.98, 3.41, 3.71], [5.09, 1.39, 5.9], [4.89, 0.52, 4.25]], "Co": [[9.1, 0.18, 2.39], [0.13, 4.2, 4.82], [4.92, 7.28, 4.53], [6.03, 9.3, 5.91], [5.66, 6.65, 1.8], [0.43, 4.15, 8.18], [0.79, 0.08, 5.64], [0.19, 5.59, 0.53], [4.27, 2.63, 4.49], [4.49, 7.91, 9.54], [5.74, 0.34, 0.52], [3.48, 1.83, 1.01], [3.3, 4.56, 8.29], [9.21, 3.73, 2.14], [6.0, 5.66, 6.78], [9.33, 7.81, 1.22], [5.96, 3.2, 6.2], [7.76, 1.42, 6.47], [9.36, 1.51, 0.34], [4.49, 4.08, 2.25], [7.27, 7.76, 7.13], [2.74, 7.12, 3.34], [1.88, 2.38, 8.82], [3.29, 0.34, 8.49], [7.27, 7.28, 4.7], [8.25, 9.38, 4.67], [8.09, 5.85, 8.32], [2.0, 4.12, 6.34], [1.48, 6.27, 5.25], [7.12, 8.57, 2.36], [6.83, 4.37, 2.06], [9.41, 7.44, 6.13], [0.66, 0.33, 8.14], [2.72, 4.65, 3.97], [4.95, 4.87, 4.73], [7.37, 4.81, 4.64], [2.06, 4.0, 1.41], [7.49, 1.91, 1.93], [9.22, 1.88, 4.0], [8.11, 6.28, 2.61], [3.58, 2.39, 6.87], [8.14, 3.93, 6.93], [1.89, 2.19, 4.78], [6.67, 1.56, 4.36], [5.68, 2.88, 0.18], [3.15, 0.81, 3.29], [1.32, 6.14, 7.77], [5.26, 1.73, 2.47], [0.36, 2.35, 6.56], [4.47, 8.03, 7.07], [5.64, 5.37, 9.46], [3.28, 5.91, 0.81], [2.07, 8.23, 7.05], [0.25, 7.91, 3.74], [1.75, 8.99, 2.07], [5.55, 1.21, 7.86], [7.76, 0.09, 8.48], [4.72, 8.87, 2.49], [7.06, 7.67, 0.06], [1.25, 1.79, 2.1], [9.36, 7.84, 8.48], [0.8, 5.66, 2.94], [1.95, 7.98, 9.47], [8.02, 3.71, 9.57], [3.49, 6.09, 6.35], [3.37, 0.2, 5.67]]}}, "density": {"method": "The volume that VASP's r²SCAN gave after the learned potential's quench.", "known_error": "Against 31 measured amorphous metals it was 3% high on average, and its root-mean-square error in a change was 9%.", "g_per_cm3": 7.9}}